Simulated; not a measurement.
{"formula": "Cs2Th2SnTe6", "space_group": "C2/m", "property": "relaxed structure and formation energy", "method": {"name": "r²SCAN+rVV10", "program": "our DFT code"}, "notes": ["A learned potential took the relaxation's first steps, and DFT finished it. No distortion of lower symmetry was looked for, except any that an order of spins or orbitals brings, so the crystal may be unstable against one.", "The values with spin–orbit coupling rest on a further run, with no atom moved. All the others leave it out. In our tests on ThN and ThTe, the coupling raised the formation energy by 0.01 eV per atom in our DFT code, but by 0.06 and 0.03 in VASP.", "The hull is built from a list of measured and predicted phases of these elements, in the same method. Most of those were relaxed by a learned potential and then loosely by DFT, which in a few left the potential's cell as it was.", "In our tests the cohesive energies of Th to Cm missed by up to 1 eV per atom.", "A label such as Te1 counts that element's sites, in the structure's order.", "The formation energy is relative to bcc Cs, fcc Th, grey Sn and trigonal Te.", "Our list of phases has no other structure of this formula, so none was compared.", "Thorium has no stable isotope, so this crystal is radioactive.", "The gap in r²SCAN+rVV10 is typically 20 to 30% too narrow, by our tests."], "structure": {"cell": {"a": 7.929, "b": 13.716, "c": 9.332, "beta": 105.98}, "sites": [["Cs", "4g", 0, 0.163, 0], ["Th", "4h", 0, 0.333, 0.5], ["Sn", "2c", 0, 0, 0.5], ["Te", "4i", 0.2792, 0, 0.3066], ["Te", "8j", 0.2334, 0.1692, 0.6933]], "relaxed_in": "r²SCAN+rVV10", "before_relaxation": {"source": "a calculated one from the Alexandria database", "space_group": "C2/m", "cell": {"a": 8.001, "b": 13.883, "c": 9.456, "beta": 105.88}, "sites": [["Cs", "4g", 0, 0.1632, 0], ["Th", "4h", 0, 0.3334, 0.5], ["Sn", "2c", 0, 0, 0.5], ["Te", "4i", 0.2819, 0, 0.3096], ["Te", "8j", 0.2326, 0.1708, 0.6899]]}}, "values": {"formation_energy_eV_per_atom": -1.247, "energy_above_hull_meV_per_atom": 14, "cohesive_energy_eV_per_atom": 4.22, "band_gap_eV": 1.86, "gap_is_direct": false, "least_direct_gap_eV": 2.02, "density_g_per_cm3": 5.49, "volume_Å3_per_atom": 44.35, "magnetic_order": "none", "formation_energy_with_spin_orbit_eV_per_atom": -1.242, "band_gap_with_spin_orbit_eV": 1.81, "least_direct_gap_with_spin_orbit_eV": 1.96, "dimensions_of_bonding": 3, "is_polar": false, "nearest_neighbours_Å": {"Th–Te": 3.13, "Sn–Te": 3.2, "Cs–Te": 3.81}, "neighbours": {"Cs": "6 Te (2 at 3.81 and 4 at 3.82 Å)", "Th": "6 Te (2 at 3.13, 2 at 3.14 and 2 at 3.15 Å) [ThTe₆ octahedron, angles 86 to 93°]", "Sn": "6 Te (4 at 3.20 and 2 at 3.22 Å) [SnTe₆ octahedron, angles 86 to 94°]", "Te1": "2 Th at 3.14 Å, 1 Sn at 3.22 Å and 2 Cs at 3.82 Å", "Te2": "2 Th at 3.13 and 3.15 Å, 1 Sn at 3.20 Å and 2 Cs at 3.81 and 3.82 Å"}, "lowest_mixture_of_other_formulas": [{"formula": "Cs2Th2Te5", "space_group": "Cmce", "share_of_atoms": 0.818, "formation_energy_eV_per_atom": -1.478, "structure_is_from": "Alexandria"}, {"formula": "SnTe", "space_group": "Fm-3m", "share_of_atoms": 0.182, "formation_energy_eV_per_atom": -0.283, "structure_is_from": "the Materials Project"}], "energy_above_that_mixture_meV_per_atom": 14}, "notes_on_the_results": {"notes": ["Through its 6 Te, Th shares edges with 3 Th and 3 Sn. Through its 6 Te, Sn shares edges with 6 Th. That count leaves out Cs.", "No moments survive from a start with parallel spins.", "The band gap is indirect, from a point near k = (0.03, 0.38, −0.05) to the zone-boundary point k = (0, 1, 0). At their nearest, the two edges' k-points lie 0.29 Å⁻¹ apart. The least direct gap lies at a point near k = (0, 0.58, 0). Here k is in the reciprocal axes of the conventional cell."], "on_the_method": {"known_error": "On compounds with a large volume per atom in our tests, it missed measured formation enthalpies by 0.06 eV per atom and volumes by 1.7% on average. Its competing phases and elements may have used any of our builds. Put on one zero, their energies agreed within 0.13 meV per atom in nine of ten, but about one magnetic run in fifty ended in another state."}}, "run_times": {"relaxation_and_ground_state": ["The learned potential PET-MAD, first guess at the structure, which DFT may not use (11 atoms): 14 s on 4 vCPUs (Intel Xeon).", "Our DFT code, r²SCAN+rVV10 single point, 2 runs (11 atoms): 8 s (16 k-points) and 41 s (3×3×3 k-mesh, spin-polarised) on 4 vCPUs.", "Our DFT code, r²SCAN+rVV10 relaxation, 2 runs (11 atoms): 15 s (3×3×3 k-mesh, 6 steps) and 15 s (96 k-points, 2 steps) on 16 vCPUs (Intel Xeon).", "Our DFT code, r²SCAN+rVV10 single point with band energies, 3 runs (11 atoms, 3×3×3 k-mesh): from 8 s (bands at 30 k-points) to 15 s (bands at 83 k-points) on 16 vCPUs (Intel Xeon), summing to 38 s.", "Our DFT code, r²SCAN+rVV10+SOC single point with band energies (11 atoms, 16 k-points, bands at 13 k-points): 21 s on 16 vCPUs (Intel Xeon).", "Together these used 28 vCPU-minutes."]}}